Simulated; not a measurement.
{"formula": "Sc3NiRu2", "space_group": "Cmmm", "property": "plasma frequency and Fermi velocity", "method": {"name": "r²SCAN", "program": "The DFT code and BoltzTraP2 26.3.1", "known_error": "In our tests on 28 metals, its plasma frequencies missed the measured ones by 13% in the median and were mostly too high, most of all in the magnets Fe and FeSn, at 1.7 and 2.6 times the measured."}, "notes": ["BoltzTraP2 interpolated the bands from 342 irreducible k-points. The sums over the Fermi surface are at 300 K, without spin–orbit coupling. The plasma frequency is Drude's, unscreened. All electrons are taken to have one mean free path λ, which isn't calculated. Correlations that make electrons heavier are left out."], "structure": {"cell": {"a": 4.488, "b": 13.394, "c": 3.203}, "sites": [["Sc", "2a", 0, 0, 0], ["Sc", "4i", 0, 0.3318, 0], ["Ni", "2c", 0.5, 0, 0.5], ["Ru", "4j", 0, 0.1642, 0.5]], "relaxed_in": "r²SCAN", "starting_structure": "a calculated one from the Alexandria database"}, "values": {"plasma_frequency_eV": 5.17, "rms_fermi_velocity_1e5_m_per_s": 6.1, "resistivity_times_mean_free_path_1e-16_ohm_m2": 11.9, "lowest_plasma_frequency_eV": 4.75, "highest_plasma_frequency_eV": 5.45, "resistivity_times_mean_free_path_along_best_axis_1e-16_ohm_m2": 10.8, "resistivity_times_mean_free_path_along_worst_axis_1e-16_ohm_m2": 14.1}, "ground_state": {"method": "r²SCAN", "program": "dft", "energy_above_hull_meV_per_atom": 0, "magnetic_order": "none"}, "notes_on_the_results": {"notes": ["The plasma frequency is 5.45 eV along a, 5.29 along b and 4.75 along c, with a root mean square of 5.17. On their own k-mesh, these sums have 0.44 states per eV and atom at the Fermi level.", "The resistivity times λ is 10.8 × 10⁻¹⁶ Ω m² along a, 11.4 along b and 14.1 along c, with a harmonic mean of 11.9."]}, "run_times": {"this_property": ["r²SCAN single point with band energies, 2 runs (6 atoms, 432 k-points): 14 s (bands at 149 k-points) and 20 s (bands at 320 k-points) on 4 vCPUs (AMD EPYC).", "r²SCAN single point with band energies (6 atoms, 432 k-points, bands at 342 k-points): 7 s on 16 vCPUs (AMD EPYC).", "BoltzTraP2, band interpolation and Boltzmann transport, 2 runs (6 atoms, 6 bands): 10 s (149 irreducible k-points) and 11 s (342 irreducible k-points) on 4 vCPUs (AMD EPYC).", "Together these used 5.5 vCPU-minutes."]}}